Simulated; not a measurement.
{"formula": "Ti4WIr3", "space_group": "I4/mmm", "property": "phonon-limited electrical resistivity", "method": {"name": "Harmonic phonons and their coupling to the electrons by linear response in r²SCAN, without spin–orbit coupling, and then the Boltzmann equation, whose result our own script scales to the converged plasma energy", "program": "dft", "known_error": "In our tests it gave 0.35 to 1.6 times the measured resistivities of 37 compounds, and typically 0.85 times."}, "notes": ["Its metals are perfectly ordered here, and a real alloy of them may not be. The resistivity is the ordered model's. Scattering by disorder is left out, and can far outweigh the phonons', so the disordered alloy's may be many times higher.", "The mesh of phonons stands for a supercell 11 Å wide. The electrons' smearing of 0.4 eV, with which the phonons were calculated, can hide a weak charge-density wave. For the sums over the Fermi surface, the phonons and their coupling were interpolated onto a much denser mesh.", "The resistivity that is given without an axis is the inverse of the conductivity's mean over directions, the mean free path is a mean too, and the plasma energy a root mean square.", "Spin–orbit coupling is left out, which may matter with W and Ir.", "In our tests on 20 superconductors, λ in r²SCAN was typically 1.5 times the value inferred from experiment."], "caution": "Some of these results are doubtful; see the notes after them.", "values": {"resistivity_300K_microohm_cm": 33, "resistivity_by_axis_300K_microohm_cm": {"a": 28, "c": 51}, "resistivity_rise_300K_percent_per_K": 0.36, "resistivity_77K_microohm_cm": 5.4, "resistivity_of_8nm_wire_along_best_of_three_axes_300K_microohm_cm": 42, "current_weighted_mean_free_path_300K_nm": 5.1, "drude_lifetime_300K_fs": 9.6, "electronic_thermal_conductivity_by_wiedemann_franz_300K_W_per_m_K": 22, "plasma_energy_eV": 3.9, "plasma_energy_by_axis_eV": {"a": 4.4, "c": 3.0}, "root_mean_square_fermi_speed_1e6_m_per_s": 0.41, "states_of_both_spins_at_fermi_level_per_eV_per_atom": 0.52, "electron_phonon_coupling_lambda": 0.46, "transport_electron_phonon_coupling": 0.47, "phonon_energy_below_which_half_of_the_transport_coupling_lies_meV": 13, "phonon_energy_below_which_half_of_the_resistivity_at_77K_lies_meV": 12}, "structure": {"cell": {"a": 4.414, "c": 12.306}, "sites": [["Ti", "8g", 0, 0.5, 0.1243], ["W", "2a", 0, 0, 0], ["Ir", "2b", 0, 0, 0.5], ["Ir", "4e", 0, 0, 0.2524]], "relaxed_in": "r²SCAN", "starting_structure": "a calculated one from the Alexandria database"}, "ground_state": {"method": "r²SCAN", "program": "dft", "energy_above_hull_meV_per_atom": 0, "magnetic_order": "none"}, "notes_on_the_results": {"notes": ["In μΩ cm, the resistivity is 1207 times the transport coupling, λ_tr, over the square of the plasma energy in eV, times 0.95 for how fully 300 K excites the phonons, and times 0.95 for the rest: the current favours the states that scatter least, and the bands change within kT of the Fermi level. The rise with temperature and the value at 77 K are by Ziman's formula, which at 77 K lay 10 to 80% above the full Boltzmann equation in our tests.", "The wire is a square one along a, the best of three directions at right angles, whose walls scatter every electron diffusely. Wires in other directions may differ: in our two tests on cubic metals, they gave up to 7% more in NiAl, and about twice as much in ReO₃.", "The mean free path isn't scaled to the converged plasma energy, and its convergence with the mesh for the Fermi surface wasn't checked. With an eighth of the points on the mesh for the Fermi surface, the resistivity comes out within 1%, and the wire's differs by 1%. The full mesh's density of states is within 3% of the converged one. The phonons' own mesh wasn't refined. The phonons were calculated directly at none of the wavevectors that would double the primitive cell, so an instability there could be missed."]}, "run_times": {"this_property": ["r²SCAN single point, 2 runs (8 atoms): 4 s (75 k-points) and 8 s (800 k-points) on 4 vCPUs.", "r²SCAN relaxation (8 atoms, 288 k-points, 3 steps): 10 s on 4 vCPUs (Intel Xeon 6975P-C).", "r²SCAN DFPT electron–phonon coupling with its ground state, Boltzmann resistivity and Eliashberg equations (8 atoms, 243 k-points, 9-point q-mesh, 4,608-point fine k- and q-mesh): 12 min on 60 vCPUs (AMD EPYC).", "Together these used 12 vCPU-hours."]}}